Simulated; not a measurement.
{"formula": "Ca3AuSn2", "space_group": "P4/mmm", "property": "Mössbauer parameters", "of": {"nucleus": "197Au"}, "method": {"name": "r²SCAN", "program": "dft", "known_error": "Those of linear gold(I) were 11 to 38% too small, and those of square-planar gold(III) up to 1.9 mm/s off, most of all where the measured one is near zero."}, "notes": ["Spin–orbit coupling is left out, which can move the gradients at and beside Au and Sn. In our tests it moved some heavy elements' by next to nothing, and Bi's in Bi₂Se₃ by over half.", "The line was fitted to shifts from −1.47 to +2.45 mm/s, so one outside that range may be further off."], "values": {"sites": {"Au": {"isomer_shift_mm_per_s": null, "quadrupole_splitting_mm_per_s": 1.21, "Vzz_1e21_V_per_m2": 11.4, "asymmetry": 0, "Vzz_axis": "along c"}}}, "structure": {"cell": {"a": 3.567, "c": 12.473}, "sites": [["Ca", "1a", 0, 0, 0], ["Ca", "2g", 0, 0, 0.3535], ["Au", "1d", 0.5, 0.5, 0.5], ["Sn", "2h", 0.5, 0.5, 0.1781]], "relaxed_in": "r²SCAN", "starting_structure": "a calculated one from the Alexandria database"}, "ground_state": {"method": "r²SCAN", "program": "dft", "energy_above_hull_meV_per_atom": 47, "magnetic_order": "none"}, "notes_on_the_results": {"notes": ["The parameters are for atoms at rest. Velocities are for the γ ray of 77.3 keV. The splitting has the sign of eQVzz, for the ground level's tabulated quadrupole moment Q of +547 mb (Stone, IAEA, INDC(NDS)-0833, 2021).", "At Au the isomer shift comes out as +6.72 mm/s.", "By Löwdin's projections in the DFT code, Au's d orbitals hold 9.70 electrons, and dxy + dx²−y² − (dxz + dyz)/2 − dz² is −0.01, with z along the axis of Vzz. These counts move charge from anions to cations, so they compare only between sites with like neighbours, and to about 0.03 electron. A positive imbalance makes Vzz more positive, but uneven p orbitals, which aren't counted, often outweigh it.", "The isomer shift is against a source in Pt, from the density at the nucleus by a straight line that is fitted to the measured shifts of 12 sites. It misses those by nearly a fifth of their range, so the shift isn't given as a value."]}, "run_times": {"this_property": ["r²SCAN single point with electric field gradients (6 atoms, 2,560 k-points): 73 s on 4 vCPUs (Intel Xeon).", "r²SCAN single point with electric field gradients on a coarser k-mesh as a check (6 atoms, 1,176 k-points): 34 s on 4 vCPUs (Intel Xeon).", "r²SCAN single point (6 atoms, 588 k-points): 16 s on 4 vCPUs (AMD EPYC).", "Together these used 8.2 vCPU-minutes."]}}